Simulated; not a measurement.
{"formula": "NaPdH2", "space_group": "P4/mmm", "property": "relaxed structure and formation energy", "method": {"name": "r²SCAN", "program": "dft", "known_error": "On compounds other than oxides and halides in our tests, it missed measured formation enthalpies by 0.06 eV per atom and volumes by 1.6% on average. Its competing phases and elements may have used any of our builds. Put on one zero, their energies agreed within 0.13 meV per atom in nine of ten, but about one magnetic run in fifty ended in another state."}, "notes": ["A learned potential took the relaxation's first steps, and DFT finished it. No distortion of lower symmetry was looked for, except any that an order of spins or orbitals brings, so the crystal may be unstable against one.", "The hull is built from a list of measured and predicted phases of these elements, in the same method. Most of those were relaxed by a learned potential and then loosely by DFT, which in a few left the potential's cell as it was.", "In our tests the cohesive energies of 22 transition metals missed by 0.4 eV per atom on average, and a compound carries its elements' errors in proportion.", "The states at the Fermi level are averaged over about 0.1 eV.", "The formation energy leaves out zero-point energy, which matters with so much hydrogen.", "The formation energy is relative to bcc Na, fcc Pd (ferromagnetic in r²SCAN, unlike the real metal; the moments lower that metal by about 10 meV per Pd atom) and H₂ molecules."], "values": {"formation_energy_eV_per_atom": -0.304, "energy_above_hull_meV_per_atom": 0, "cohesive_energy_eV_per_atom": 2.77, "band_gap_eV": 0.0, "states_at_fermi_level_per_eV_per_atom": 0.13, "unenhanced_sommerfeld_coefficient_mJ_per_K2_per_mol_of_atoms": 0.3, "density_g_per_cm3": 5.06, "volume_Å3_per_atom": 10.79, "magnetic_order": "none", "dimensions_of_bonding": 3, "is_polar": false, "nearest_neighbours_Å": {"Pd–H": 1.77, "Na–H": 2.47}, "neighbours": {"Na": "8 H at 2.47 Å [distorted NaH₈ cube]", "Pd": "4 H at 1.77 Å [PdH₄ square]", "H": "2 Pd at 1.77 Å (180° apart) and 4 Na at 2.47 Å"}, "shortest_distances_of_other_pairs_Å": {"Na–Pd": 3.04, "Na–Na": 3.43, "Pd–Pd": 3.43}, "lowest_mixture_of_other_formulas": [{"formula": "Na2Pd2H3", "space_group": "C2/m", "share_of_atoms": 0.583, "formation_energy_eV_per_atom": -0.291, "structure_is_from": "Alexandria"}, {"formula": "NaPdH3", "space_group": "Pm-3m", "share_of_atoms": 0.417, "formation_energy_eV_per_atom": -0.298, "structure_is_from": "Alexandria"}], "energy_above_that_mixture_meV_per_atom": -10}, "structure": {"cell": {"a": 3.549, "c": 3.427}, "sites": [["Na", "1a", 0, 0, 0], ["Pd", "1d", 0.5, 0.5, 0.5], ["H", "2e", 0, 0.5, 0.5]], "relaxed_in": "r²SCAN", "before_relaxation": {"source": "a calculated one, made by putting other elements into a structure from the Materials Project or the Crystallography Open Database and relaxing it with the learned potential PET-OMat", "space_group": "P4/mmm", "cell": {"a": 3.537, "c": 3.613}, "sites": [["Na", "1a", 0, 0, 0], ["Pd", "1d", 0.5, 0.5, 0.5], ["H", "2e", 0, 0.5, 0.5]]}}, "notes_on_the_results": {"notes": ["Through its 8 H, Na shares faces with 2 Na, edges with 4 Na and 8 Pd, and corners with 8 Na. Through its 4 H, Pd shares edges with 8 Na, and corners with 4 Pd (Pd–H–Pd 180°).", "Another structure of this formula, one from Alexandria in space group Pnma, lies 23 meV per atom above the crystal.", "The relaxed crystal is itself among the listed phases, one from our own calculations.", "No moments survive from a start with parallel spins."]}, "run_times": {"relaxation_and_ground_state": ["The learned potential PET-MAD, first guess at the structure, which DFT may not use (4 atoms): 13 s on 4 vCPUs (Intel Xeon).", "r²SCAN single point, 3 runs (4 atoms): from 3 s (200 k-points, spin-polarised) to 6 s (686 k-points, spin-polarised, light settings) on 4 vCPUs, summing to 12 s.", "r²SCAN relaxation, 2 runs (4 atoms): 8 s (864 k-points, 7 steps) and 24 s (4,732 k-points, 6 steps) on 4 vCPUs (Intel Xeon).", "r²SCAN single point with band energies (4 atoms, 1,008 k-points, bands at 410 k-points): 7 s on 4 vCPUs (Intel Xeon 6975P-C).", "Together these used 4.3 vCPU-minutes."]}}